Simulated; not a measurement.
{"formula": "CdS", "space_group": "F-43m", "property": "a dopant's or impurity's charge states, levels and formation energy", "of": {"defect": "F on S's site"}, "series": ["Guests on S's site in CdS (F-43m)", "F on S's site in different crystals"], "results": {"r²SCAN": {"method": {"name": "r²SCAN supercell at one k-point, searched from several starting structures in PBEsol, corrected for its size, and set against HSE06's band edges, with the energies of the states that are stable or nearly so from a larger supercell of 128 atoms", "program": "VASP 6.6.1 for the supercells and the alignment of the band edges, and our DFT code for the host's permittivities, gap in HSE06 and competing phases, with our own scripts for the search, the relaxations and the size correction", "known_error": "As it's run here, 16 levels of single donors were 0.12 eV from measured ones on average, or 39% of their mean depth. It gave no value for 4 more, which may be the harder ones. The tests of the method as it's run here weren't blind: the calculation, and our rules for which values count, were refined after results on those cases had been seen, though nothing was fitted to them. With earlier builds and no larger supercell, a blind test missed our pass mark on 20 donors, whose depths were 0.15 eV from measured ones on average (75% of the mean depth). Formation energies were checked only for 8 interstitial 3d metals in Si, and were 0.43 eV (16%) from measured ones on average, and mostly too low.", "formation_energies": "They are VASP's, all raised by 0.06 eV, which is our DFT code's difference from it on single points at a charge of +1, each with its own elements. That is because VASP's PAW files here are lighter."}, "values": {"host_band_gap_in_HSE06_eV": 2.11, "stable_charges": [1, 0], "transition_levels": [{"charges": "+1/0", "rests_on": "a hydrogen-like model with r²SCAN's band mass", "above_valence_band_eV": 2.08, "below_conduction_band_eV": 0.03, "kind": "shallow donor"}], "formation_energy_with_fermi_level_at_valence_band_top_eV": {"+1": -0.7, "0": 1.38, "-1": 3.59}, "formation_energy_with_fermi_level_in_mid_gap_eV": 0.35, "growth_for_these_energies": {"favours_the_defect": "most", "chemical_potentials_from_elements_at_0_K_eV": {"F": -3.75, "S": -1.61}, "in_equilibrium_with": ["elemental Cd", "solid CdF₂ from the Materials Project"]}}, "bader_charges": {"method": "Bader's partition of r²SCAN's density in our DFT code, on VASP's structures and spins, in units of e. They are usually much smaller than formal charges.", "by_the_cell's_charge": {"+1": {"guest": -0.79, "atom_that_it_replaces": -0.94, "nearest_neighbours": [{"element": "Cd", "count": 3, "mean_charge": 1.03, "in_the_perfect_crystal": 0.94}]}}}, "second_code": {"method": "Our DFT code repeated the stable states in r²SCAN as single points on VASP's structures and spins, with its own PAW files and its own energies of the elements. It then searched each for a lower electronic state, with the spin free and the atoms held. The structures, the band edges, any change in a larger supercell and any hydrogen-like estimate are taken from the first calculation, so those aren't checked.", "formation_energy_from_the_elements_in_mid_gap": {"VASP_eV": -1.84, "dft_eV": -1.78, "difference_as_percent": 3.2}, "search_by_charge": {"+1": "It found no state more than 0.05 eV lower."}}}, "HSE06": {"method": {"name": "HSE06 supercell at one k-point, with the atoms relaxed from where r²SCAN left them after a search in PBEsol, and corrected for its size, with r²SCAN's changes of energy in a larger supercell of 128 atoms", "program": "Our DFT code, after the semilocal runs in VASP 6.6.1, with our own scripts for the search, the relaxations and the size correction", "known_error": "As it's run here, 19 levels of single donors were 0.10 eV from measured ones on average, or 32% of their mean depth. It gave no value for 1 more, which may be the harder ones. The tests of the method as it's run here weren't blind: the calculation, and our rules for which values count, were refined after results on those cases had been seen, though nothing was fitted to them. With an earlier build of VASP, no larger supercell and the atoms held, a blind test missed our pass mark on 20 donors, whose depths were 0.13 eV from measured ones on average (59% of the mean depth)."}, "values": {"host_band_gap_eV": 2.11, "stable_charges": [1, 0], "transition_levels": [{"charges": "+1/0", "rests_on": "a hydrogen-like model with r²SCAN's band mass", "above_valence_band_eV": 2.08, "below_conduction_band_eV": 0.03, "kind": "shallow donor"}]}}, "DD-RSH-CAM": {"method": {"name": "DD-RSH-CAM supercell at one k-point, with the atoms relaxed from where r²SCAN left them after a search in PBEsol, and corrected for its size, with r²SCAN's changes of energy in a larger supercell of 128 atoms", "program": "Our DFT code, after the semilocal runs in VASP 6.6.1, with our own scripts for the search, the relaxations and the size correction", "known_error": "As it's run here, 20 levels of single donors were 0.15 eV from measured ones on average, or 50% of their mean depth, and mostly too deep. The tests of the method as it's run here weren't blind: the calculation, and our rules for which values count, were refined after results on those cases had been seen, though nothing was fitted to them. With an earlier build of VASP, no larger supercell and the atoms held, a blind test missed our pass mark on 17 donors, whose depths were 0.19 eV from measured ones on average (79% of the mean depth)."}, "values": {"host_band_gap_eV": 2.68, "stable_charges": [1, 0], "transition_levels": [{"charges": "+1/0", "rests_on": "a hydrogen-like model with r²SCAN's band mass", "above_valence_band_eV": 2.65, "below_conduction_band_eV": 0.03, "kind": "shallow donor"}]}}}, "agreement": "The functionals r²SCAN, HSE06 and DD-RSH-CAM agree that this defect can turn positive (a donor level), and that it is stable at a charge of +1 and 0. A level counts here however deep it is, and needn't dope the crystal. The one level that can be compared is (+1/0): r²SCAN, HSE06 and DD-RSH-CAM make it shallow by the same hydrogen-like model, and differ by under 1% of the gap. These results aren't independent: the hybrids start from r²SCAN's structures and spins, or from each other's, and try no other charge, and r²SCAN takes HSE06's band edges.", "formation_energy_from_the_elements_in_mid_gap": {"about": "The guest comes from its element at 0 K, and any atom that it replaces returns to its own, so no compound limits their chemical potentials. The Fermi level is in the middle of HSE06's gap, and each method has its own lowest charge there. The elements have r²SCAN's structures and magnetic orders in each method, but for weak moments and moves worth under 0.05 eV, and any change that r²SCAN found in a larger supercell is added in each. Unless it's noted otherwise, the r²SCAN and rev-vdW-DF2 values are VASP's, shifted by our DFT code's difference from it on single points in r²SCAN. The HSE06 value comes from the same code and supercells as its levels, with no dispersion forces. The rev-vdW-DF2 value comes from single points in VASP on r²SCAN's structures and spins, at each charge within 0.5 eV of the lowest in r²SCAN. HSE06's and rev-vdW-DF2's formation energies haven't been checked against measurements.", "r²SCAN": {"program": "VASP, shifted towards our DFT code", "charge": 1, "energy_eV": -1.78}, "HSE06": {"program": "our DFT code", "charge": 1, "energy_eV": -1.76, "by_charge_with_fermi_level_at_valence_band_top_eV": {"+1": -2.81}}, "rev-vdW-DF2": {"program": "VASP, shifted towards our DFT code", "charge": 1, "energy_eV": -1.72}, "agreement": {"on_the_sign": "they agree", "spread_eV": 0.06, "spread_as_percent_of_the_mean_size": 3}}, "explaining_quantities": {"about": "These are for the first supercell, and the charges that came out stable, except those whose energy is only an estimate. Each functional relaxes from the last one's structure, and stops once it's predicted to gain under 8 meV more (16 in r²SCAN, after its first step), so distances may be a few hundredths of an Å off its own minimum, or still the last one's. One k-point can split bonds that should be equal, by as much as 6% for a soft centre in a narrow gap, and so a splitting of that size doesn't show a real distortion. A guest's move off its site may be false too. Orbitals are Kohn–Sham ones at the supercell's one k-point, which misses the band edges, and count from that functional's own valence-band top with no correction for the cell's charge, so they aren't transition levels. The nearest atoms needn't all be bonded.", "host_band_edges_on_r²SCAN's_structure_with_the_mean_potentials_aligned": {"r²SCAN": {"valence_band_top_eV": 0.0, "conduction_band_bottom_eV": 1.54}, "HSE06": {"valence_band_top_eV": -0.38, "conduction_band_bottom_eV": 1.72}}, "host_static_permittivity_in_r²SCAN_principal_values": [9.1, 9.1, 9.1], "r²SCAN": {"moments_and_shares": "within VASP's atomic spheres", "nearest_atoms_of_the_replaced_atom_Å": {"Cd": [2.54, 2.54, 2.55, 2.55]}, "by_charge": {"+1": {"nearest_atoms_Å": {"Cd": [2.37, 2.39, 2.41, 3.57]}, "guest_off_its_site_Å": 0.48, "largest_move_of_a_host_atom_Å": 0.55, "the_cell's_moment_μB": 0, "highest_filled_orbital": {"eV": -0.13, "percent_on_the_guest": 0}, "lowest_empty_orbital": {"eV": 2.19, "percent_on_the_guest": 2}}}}, "HSE06": {"moments_and_shares": "Hirshfeld's and Voronoi's, in our DFT code", "nearest_atoms_of_the_replaced_atom_Å": {"Cd": [2.54, 2.54, 2.55, 2.55]}, "by_charge": {"+1": {"no_atom_moved_in_this_functional": true, "nearest_atoms_Å": {"Cd": [2.37, 2.39, 2.41, 3.57]}, "guest_off_its_site_Å": 0.48, "largest_move_of_a_host_atom_Å": 0.55, "the_cell's_moment_μB": 0, "highest_filled_orbital": {"eV": -0.16, "percent_on_the_guest": 0}, "lowest_empty_orbital": {"eV": 2.81, "percent_on_the_guest": 5}}}}, "DD-RSH-CAM": {"moments_and_shares": "Hirshfeld's and Voronoi's, in our DFT code", "nearest_atoms_of_the_replaced_atom_Å": {"Cd": [2.54, 2.54, 2.55, 2.55]}, "by_charge": {"+1": {"no_atom_moved_in_this_functional": true, "nearest_atoms_Å": {"Cd": [2.37, 2.39, 2.41, 3.57]}, "guest_off_its_site_Å": 0.48, "largest_move_of_a_host_atom_Å": 0.55, "the_cell's_moment_μB": 0, "highest_filled_orbital": {"eV": -0.17, "percent_on_the_guest": 0}, "lowest_empty_orbital": {"eV": 3.42, "percent_on_the_guest": 5}}}}}, "structure": {"host": {"relaxed_in": "r²SCAN", "relaxed_by": "our DFT code", "cell": {"a": 5.878}, "sites": [["Cd", "4a", 0, 0, 0], ["S", "4c", 0.25, 0.25, 0.25]], "starting_structure": "a measured one from the Crystallography Open Database"}, "defect_in_r²SCAN": {"supercell_vectors_Å": [[-8.816, 0.0, 8.816], [0.0, 8.816, 8.816], [-8.816, 8.816, 0.0]], "the_16_nearest_atoms_from_the_guest_by_charge_Å": {"+1": [["Cd", -1.65, -1.19, -1.2], ["Cd", 1.22, -1.2, 1.67], ["Cd", 1.22, 1.69, -1.22], ["Cd", -2.05, 2.08, 2.06], ["S", -0.21, -2.65, -2.65], ["S", 2.66, -2.65, 0.21], ["S", 2.66, 0.22, -2.66], ["S", -3.15, -2.62, 0.27], ["S", -3.15, 0.27, -2.62], ["S", -0.26, -2.62, 3.17], ["S", -0.26, 3.17, -2.62], ["S", 2.63, 0.27, 3.17], ["S", 2.63, 3.17, 0.27], ["Cd", 1.22, -4.18, -1.21], ["Cd", 4.2, -1.2, -1.21], ["Cd", 1.22, -1.2, -4.2]]}}}, "notes": {"on all the methods": ["Charges from +1 to −1 were calculated, in a supercell of 54 atoms whose images lie 12.5 Å apart. There, at one mean-value k-point, away from Γ, VASP relaxed 46 defect structures with PBEsol, and then, with r²SCAN, the best at each charge that the defect held. A relaxation stops, often at its first step in the second functional, once it is predicted to gain under 4 meV more in the first or 8 meV in the second (16 after its first step), and that gain is counted. One that runs out of steps may have up to 50 meV left. The size correction (after Kumagai and Oba) uses a static permittivity of 9.1. Of the structures in PBEsol, 28 began from random distortions, at charges of +1, 0 and −1. Where PBEsol left other forms near the best there, the lowest few were relaxed in r²SCAN too. Last, six in PBEsol began from the best structure of a nearby charge. That stage found no clearly lower state that is counted.", "At a charge of +1, it has 3 Cd at 2.37 to 2.41 Å, where S had 4 Cd at 2.55 Å (of which 1 Cd is now 3.57 Å away), and lies 0.5 Å off the site.", "At a charge of −1 the extra electrons spread widely from each of the search's usual starting structures that settled in PBEsol, whose conduction band lies too low. So four distorted starting structures were relaxed again at a k-point where that band lies 0.78 eV higher. The lowest structure that kept those electrons localised was relaxed in r²SCAN at the usual k-point, and kept them there too.", "Only the nearest neighbours are listed, so longer bonds may be left out.", "Every value leaves out spin–orbit coupling, which in r²SCAN narrows the host's gap by 0.02 eV (1%).", "The host was relaxed with its symmetry kept. On a coarser k-mesh that both codes took, VASP's gap with the supercell's PAW files differs from our DFT code's in HSE06 by −0.006 eV (−0.3%), and in DD-RSH-CAM by +0.008 eV (+0.3%).", "DD-RSH-CAM's share of exact exchange comes from the electronic permittivity in r²SCAN, and wasn't made self-consistent. Fitted to the screening in the random-phase approximation on r²SCAN's bands, its inverse range is 1.23 Å⁻¹.", "The search can still miss a lower structure. In 91 settled defects of a random sample, twelve further random starting structures at each charge that they held lowered the least energy at some Fermi level by over 0.1 eV in 11, in r²SCAN's first supercell. The median of those falls was 0.4 eV (17% of the gap), and the largest 1.9 eV. Counting unstable charges too, 27 of 424 states fell by over 0.1 eV. This record's values include no such further random structures.", "To scale any error here, 0.1 eV is 4.7% of this crystal's gap in HSE06. The tests and other runs of ours that the methods' notes cite mostly used earlier builds of the programs."], "on r²SCAN": ["Aligned by the mean electrostatic potential, HSE06's valence-band top lies 0.39 eV below r²SCAN's, and its conduction-band bottom 0.18 eV above r²SCAN's, whose gap is 1.54 eV with the supercell's settings. Unless it is said below, a deep level stays put while those edges move, so its depth changes by that edge's shift.", "With r²SCAN, VASP also relaxed the states that are stable or nearly so in a larger supercell, of 128 atoms whose images lie 16.6 Å apart, and corrected them likewise. That changed their energies by −0.01 eV at +1 and −0.03 eV at −1. One more state was run in that cell, but at a charge of 0 in a form that isn't r²SCAN's stable one, a carrier that was held in the first cell didn't stay localised there by our test, which can be too strict, so its energy is less sure. The results include those changes, while the structures are the first cell's. Any other charge takes the change of the nearest one that was repeated. Counting from the valence-band top, the first cell alone gave (+1/0) shallow, about 0.027 eV from the conduction-band bottom by a hydrogen-like model.", "The level (+1/0) is shallow: no deeper state of its electron was found by a search that began in PBEsol, and a hydrogen-like model with a calculated band mass of 0.17 free-electron masses binds it by roughly 0.027 eV. No negative state was found to be stable in the gap (though the crossing (+1/−1) lies only 0.04 eV inside the conduction band).", "At a charge of −1 it or the atoms near it can rearrange, but the best such structure that was found misses being stable by 0.10 eV where it comes nearest: it has 2 Cd at 2.20 Å, where S had 4 Cd at 2.55 Å (of which 2 Cd are now 2.77 to 3.12 Å away), and lies 1.3 Å off the site, and 2 Cd atoms have moved 0.7 Å towards the defect's site.", "F₂ is taken as no richer than at 1000 K and 1 bar, and all else is at 0 K. With the Fermi level less than 0.70 eV above the valence-band top its energy is below zero, so it would form until it had pushed the Fermi level back.", "The chemical potentials rest on energies at 0 K in r²SCAN, by our DFT code, of the elements, the host and any competing phases, each relaxed within its symmetry and searched for lower magnetic states in small cells. Those phases were picked from lists of known and predicted crystals by earlier calculations and learned potentials' estimates, so one may have been missed. Unmeasured cells that seem to be only the host with a little of the guest weren't counted."], "on HSE06": ["Our DFT code then relaxed the perfect cell and three of the defect's structures in HSE06, on the same lattice. The perfect cell's atoms hardly moved. The valence-band top is the perfect cell's highest level, moved by HSE06's step from its k-point to the true top, and the gap of 2.1 eV is HSE06's by our DFT code.", "At each structure's end our DFT code searched for a lower electronic state, with the net spin free. The atoms were held in that search, so it can miss a state that is lower only once they have moved. For the states that count it found none more than 0.03 eV lower.", "With r²SCAN, VASP also relaxed the states that are stable or nearly so in a larger supercell, of 128 atoms whose images lie 16.6 Å apart, and corrected them likewise. That changed their energies by −0.01 eV at +1 and −0.03 eV at −1. One more state was run in that cell, but at a charge of 0 in a form that isn't r²SCAN's stable one, a carrier that was held in the first cell didn't stay localised there by our test, which can be too strict, so its energy is less sure. HSE06 wasn't run in that cell, and its energies at those charges are given the same changes. Any other charge takes the change of the nearest one that was repeated.", "As the Fermi level rises through the gap, the defect's charge goes from +1 to 0. (+1/0) is shallow: no deeper state of its electron was found, and a hydrogen-like model with a calculated band mass of 0.17 free-electron masses binds it by roughly 0.027 eV. No negative state was found to be stable in the gap (though the crossing (+1/−1) lies only 0.19 eV inside the conduction band).", "Counting from the valence-band top, the study from r²SCAN's energies, in the same gap, has (+1/0) shallow, about 0.027 eV from the conduction-band bottom by a hydrogen-like model.", "At a charge of −1 it can rearrange, but the best such structure that was found misses being stable by 0.41 eV where it comes nearest: it has 2 Cd at 2.19 Å, where S had 4 Cd at 2.55 Å (of which 2 Cd are now 2.80 to 3.16 Å away), and lies 1.3 Å off the site, and 2 Cd atoms have moved 0.6 to 0.7 Å towards the defect's site.", "The defect's own relaxation in HSE06 gained 0.00 eV at +1, 0.04 eV at 0 and 0.02 eV at −1.", "A shallow level's depth isn't the hybrid's own, since the model takes the mass and permittivity that the study in r²SCAN used."], "on DD-RSH-CAM": ["Our DFT code then relaxed the perfect cell and three of the defect's structures in DD-RSH-CAM, on the same lattice. The perfect cell's atoms hardly moved. The valence-band top is the perfect cell's highest level, moved by DD-RSH-CAM's step from its k-point to the true top, and the gap of 2.7 eV is DD-RSH-CAM's by our DFT code. DD-RSH-CAM's share of exact exchange falls from 100% at short range to 18% at long range, which is the inverse of the crystal's electronic permittivity, and is half way between at 0.4 Å.", "At each structure's end our DFT code searched for a lower electronic state, with the net spin free. The atoms were held in that search, so it can miss a state that is lower only once they have moved. For the states that count it found none more than 0.03 eV lower.", "With r²SCAN, VASP also relaxed the states that are stable or nearly so in a larger supercell, of 128 atoms whose images lie 16.6 Å apart, and corrected them likewise. That changed their energies by −0.01 eV at +1 and −0.03 eV at −1. One more state was run in that cell, but at a charge of 0 in a form that isn't r²SCAN's stable one, a carrier that was held in the first cell didn't stay localised there by our test, which can be too strict, so its energy is less sure. DD-RSH-CAM wasn't run in that cell, and its energies at those charges are given the same changes. Any other charge takes the change of the nearest one that was repeated.", "As the Fermi level rises through the gap, the defect's charge goes from +1 to 0. (+1/0) is shallow: no deeper state of its electron was found, and a hydrogen-like model with a calculated band mass of 0.17 free-electron masses binds it by roughly 0.027 eV. No negative state was found to be stable in the gap (though −1 misses by only 0.01 eV).", "Counting from the valence-band top, the study from r²SCAN's energies, in HSE06's gap of 2.1 eV, has (+1/0) shallow, about 0.027 eV from the conduction-band bottom by a hydrogen-like model.", "At a charge of −1 it can rearrange, but the best such structure that was found misses being stable by 0.01 eV where it comes nearest: it has 2 Cd at 2.16 Å, where S had 4 Cd at 2.55 Å (of which 2 Cd are now 2.80 to 3.15 Å away), and lies 1.3 Å off the site, and 2 Cd atoms have moved 0.6 to 0.7 Å towards the defect's site.", "The defect's own relaxation in DD-RSH-CAM gained 0.00 eV at +1, 0.01 eV at 0 and 0.03 eV at −1.", "A shallow level's depth isn't the hybrid's own, since the model takes the mass and permittivity that the study in r²SCAN used."]}, "run_times": ["HSE06 single point, with a search for lower states, in our DFT code (54 atoms): 550 s on 8 vCPUs (Intel Xeon).", "HSE06 relaxation, with a search for lower states, in our DFT code, 4 runs (54 atoms): 243 to 966 s each on 8 vCPUs (AMD EPYC, Intel Xeon).", "HSE06 band edges of the host in our DFT code (2 atoms): 22 s on 16 vCPUs (Intel Xeon).", "DD-RSH-CAM single point, with a search for lower states, in our DFT code (54 atoms): 1,372 s on 8 vCPUs (Intel Xeon).", "DD-RSH-CAM relaxation, with a search for lower states, in our DFT code, 4 runs (54 atoms): 341 to 1,452 s each on 8 vCPUs (Intel Xeon).", "DD-RSH-CAM band edges of the host in our DFT code (2 atoms): 29 s on 16 vCPUs (Intel Xeon).", "HSE06 single point of a reference in our DFT code, 2 runs (2 to 32 atoms): 5 to 114 s each on 8 vCPUs (AMD EPYC).", "r²SCAN single point, with a search for lower states, in our DFT code, 2 runs (54 atoms): 69 to 235 s each on 8 vCPUs (AMD EPYC, Intel Xeon).", "r²SCAN single point of a reference in our DFT code, 2 runs (2 to 32 atoms): 5 to 18 s each on 8 vCPUs (AMD EPYC, Intel Xeon)."]}